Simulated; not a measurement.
{"formula": "Mg3HgSe4", "space_group": "P-43m", "property": "point defect", "of": {"defect": "Se on Hg's site"}, "method": {"name": "r²SCAN+rVV10 supercell at one k-point, searched from several starting structures in PBEsol, corrected for its size, and set against HSE06's band edges", "program": "VASP 6.6.1, with our DFT code for the band edges and the permittivity, and pydefect 0.10.1 for the correction"}, "notes": ["Charges from +4 to −2 were calculated, in a supercell of 48 atoms whose images lie 10.4 Å apart. There, at one mean-value k-point, away from Γ, VASP relaxed 26 defect structures with PBEsol, and then, with r²SCAN+rVV10, the best at each charge that the defect held. A relaxation stops, often at its first step in the second functional, once it is predicted to gain under 4 meV more in the first or 8 meV in the second, and that gain is counted. One that runs out of steps may have up to 50 meV left. The size correction (after Kumagai and Oba) uses a static permittivity of 9.2.", "Only the nearest neighbours are listed, so longer bonds may be left out.", "The remaining notes are on the crystal's structure and ground state.", "The gap in r²SCAN+rVV10 is typically 20 to 30% too narrow, by our tests.", "With spin–orbit coupling a gap in r²SCAN+rVV10 is usually too narrow, so it needn't be nearer the real one than the gap without."], "caution": "Some of these results are doubtful; see the notes after them.", "values": {"host_band_gap_eV": 2.33, "stable_charges": [2, 1, 0, -2], "further_charges_may_be_stable": true, "transition_levels": [{"charges": "+2/+1", "above_valence_band_eV": 0.44, "below_conduction_band_eV": 1.89}, {"charges": "+1/0", "above_valence_band_eV": 0.8, "below_conduction_band_eV": 1.53}, {"charges": "0/-2", "above_valence_band_eV": 2.03, "below_conduction_band_eV": 0.3}], "formation_energy_with_fermi_level_at_valence_band_top_eV": {"+2": 0.43, "+1": 0.87, "0": 1.67, "-1": 3.73, "-2": 5.73}, "formation_energy_with_fermi_level_in_mid_gap_eV": 1.67, "growth_for_these_energies": {"favours_the_defect": "most", "chemical_potentials_from_elements_at_0_K_eV": {"Se": -0.07, "Hg": -0.44}, "in_equilibrium_with": ["the phases into which the crystal would decompose, in its place", "solid HgSe from the Materials Project", "solid MgSe from the Materials Project", "solid MgSe₂ from the Materials Project"]}, "opposite_growth": {"chemical_potentials_from_elements_at_0_K_eV": {"Se": -0.51, "Hg": 0.0}, "in_equilibrium_with": ["the phases into which the crystal would decompose, in its place", "elemental Hg", "solid HgSe from the Materials Project"], "adds_to_formation_energy_eV": 0.88}, "unpaired_electrons": {"+2": 0, "+1": 1, "0": 0, "-2": 0}, "capture_of_a_carrier": {"charge_before": 1, "captures": "electron", "zero_phonon_line_eV": 1.53, "relaxation_energy_eV": 0.69, "mean_phonon_energy_meV": 24, "huang_rhys_factor": null, "classical_barrier_to_nonradiative_capture_eV": 0.26, "emission_peak_if_radiative_eV": 0.84, "emission_width_at_300_K_eV": 0.46}}, "structure": {"cell": {"a": 5.979}, "sites": [["Mg", "3c", 0, 0.5, 0.5], ["Hg", "1a", 0, 0, 0], ["Se", "4e", 0.2575, 0.2575, 0.2575]], "relaxed_in": "r²SCAN+rVV10", "starting_structure": "a calculated one, made by putting other elements into a structure from the Materials Project or the Crystallography Open Database and relaxing it with the learned potential PET-OMat"}, "ground_state": {"method": "r²SCAN+rVV10", "program": "our DFT code", "energy_above_hull_meV_per_atom": 31, "magnetic_order": "none"}, "notes_on_the_results": {"notes": ["Aligned by the mean electrostatic potential, HSE06's valence-band top lies 0.31 eV below r²SCAN+rVV10's, and its conduction-band bottom 0.19 eV above r²SCAN+rVV10's, whose gap is 1.83 eV with the supercell's settings. These values leave out spin–orbit coupling, which narrows the ground state's gap by 0.12 eV. Unless it is said below, a deep level stays put while those edges move, so its depth changes by that edge's shift.", "The level (0/−2) takes more than one electron at once, but there the charge −1 lies 0.03 eV higher, so near that a negative U isn't shown.", "At a charge of +2, it has 4 Se at 2.57 to 2.62 Å, where Hg had 4 Se at 2.67 Å. At a charge of +1, with one unpaired electron and 83% of the atoms' spin on two Se, it has 4 Se at 2.58 to 3.08 Å, where Hg had 4 Se at 2.67 Å, and lies 0.5 Å off the site. At a charge of 0, it has 3 Se at 2.60 Å, where Hg had 4 Se at 2.67 Å (of which 1 Se is now 3.47 Å away), and lies 0.9 Å off the site. At a charge of −2, it has 2 Se at 2.49 to 2.90 Å and 2 Mg at 2.66 Å, where Hg had 4 Se at 2.67 Å (of which 2 Se are now 3.73 Å away), and lies 1.7 Å off the site, and one Se atom has moved 1.0 Å away from the defect's site.", "These energies put the crystal 31 meV per atom above its competing phases of other formulas, so it is taken as level with them, which narrows the chemical potentials' range or fixes them.", "At a charge of +1 the defect can capture an electron from the conduction-band bottom, which frees 1.53 eV. The atoms then move, by 11.4 amu^½ Å in mass-weighted distance, and give 0.69 eV to phonons, so the emission peaks at 0.84 eV. Of that relaxation, 0.15 eV is the correction for the cell's size, mostly for the ions' polarisation beyond it. The motion and its forces are only those within the cell. By the forces that set off that motion, the phonons' mean energy is 24 meV, and so the Huang–Rhys factor is 29. That makes the band 0.30 eV wide at half its height in the cold, and 0.46 eV at 300 K. The two states' parabolas cross 0.26 eV up, which is the classical barrier to capture without light. Any error in HSE06's gap passes into these energies. Stiff modes rule the phonons' mean energy, and far softer ones the atoms' motion, so that Huang–Rhys factor can't be trusted. In our tests in GaN, this method's emission peaks were 0.15 to 0.9 eV too low.", "That near the conduction-band bottom, and at so high a charge, (0/−2) may not lie in the gap at all, given the error of the correction for the cell's size.", "Another form of this crystal is 1 meV per atom lower, so this one may be unstable to a distortion that this supercell can't hold."], "on_the_method": {"known_error": "This sort of defect wasn't checked systematically, but donors' levels deeper than 0.1 eV were 0.4 eV from measured ones on average, and anion vacancies' 0.6 eV; formation energies were 0.5 eV off for Schottky and Frenkel pairs, nearly all in halides, and a like calculation of neutral oxygen vacancies was 0.8 eV off."}}, "run_times": {"this_property": ["Our DFT code, r²SCAN single point, 2 runs (8 atoms): 7 s (54 k-points) and 8 s (256 k-points) on 4 vCPUs.", "Our DFT code, r²SCAN single point with band energies, 2 runs (8 atoms, 54 k-points): 6 s (bands at 2 k-points) and 9 s (bands at 19 k-points) on 4 vCPUs.", "Our DFT code, HSE06 single point (8 atoms, 54 k-points): 16 s on 16 vCPUs (AMD EPYC).", "Our DFT code, r²SCAN single point with band energies (8 atoms, 5×5×5 k-mesh, bands at 4 k-points): 8 s on 4 vCPUs (Intel Xeon 6975P-C).", "Our DFT code, r²SCAN DFPT Γ-point phonons, permittivity and Born charges with their ground state (8 atoms, 5×5×5 k-mesh, further k-points of its own for the field's response): 93 s on 4 vCPUs (Intel Xeon 6975P-C).", "pydefect, finite-size charge corrections, 26 runs: 2 to 3 s each on 4 vCPUs (AMD EPYC), summing to 72 s.", "Its runs, timed or not, include those on the perfect crystal, and any on an element, but not those behind its hull of competing phases."]}}